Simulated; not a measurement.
{"formula": "ZnCN2", "space_group": "I-42d", "property": "point defect", "of": {"defect": "Cu on Zn's site"}, "method": {"name": "DD-RSH-CAM supercell at one k-point, with the atoms relaxed from where r²SCAN left them after a search in PBEsol, and corrected for its size, with r²SCAN's changes of energy in a larger supercell of 160 atoms", "program": "VASP 6.6.1, with our DFT code for the band gap and the permittivities, and pydefect 0.10.1 for the correction", "known_error": "Four deep acceptors' levels were 0.4 to 1.2 eV deeper than measured; those tests had no larger supercell and no relaxation in the hybrid."}, "notes": ["Charges from +1 to −3 were calculated, in a supercell of 64 atoms whose images lie 10.3 Å apart. There, at one mean-value k-point, away from Γ, VASP relaxed 20 defect structures with PBEsol, and then, with r²SCAN, the best at each charge that the defect held. A relaxation stops, often at its first step in the second functional, once it is predicted to gain under 4 meV more in the first or 8 meV in the second, and that gain is counted. One that runs out of steps may have up to 50 meV left. The size correction (after Kumagai and Oba) uses a static permittivity of 5.7 to 8.7 by axis.", "Where Cu has a partly filled d or f shell, its levels are less sure, since its starting structures and spins are r²SCAN's, and a hybrid too can misplace such a shell.", "Each charge's spin was chosen in PBEsol, at a k-point that splits degenerate levels, so a higher one may be the true one. Only the nearest neighbours are listed, so longer bonds may be left out.", "The remaining notes are on the crystal's structure and ground state.", "The gap in r²SCAN is typically 20 to 30% too narrow, by our tests."], "caution": "The crystal's structure or ground state is in some doubt; see the notes after the results.", "structure": {"cell": {"a": 8.786, "c": 5.411}, "sites": [["Zn", "8d", 0.0464, 0.25, 0.125], ["C", "8d", 0.5685, 0.25, 0.125], ["N", "16e", 0.0723, 0.6912, 0.4202]], "relaxed_in": "r²SCAN", "starting_structure": "a measured one from the Crystallography Open Database"}, "values": {"host_band_gap_eV": 6.3, "stable_charges": [1, 0, -1], "further_charges_may_be_stable": true, "transition_levels": [{"charges": "+1/0", "above_valence_band_eV": 0.8, "below_conduction_band_eV": 5.5}, {"charges": "0/-1", "above_valence_band_eV": 4.25, "below_conduction_band_eV": 2.05}], "capture_of_a_carrier": {"charge_before": -1, "captures": "hole", "zero_phonon_line_eV": 4.25, "relaxation_energy_eV": 0.71, "mean_phonon_energy_meV": 130, "huang_rhys_factor": 5.5, "classical_barrier_to_nonradiative_capture_eV": 4.42, "emission_peak_if_radiative_eV": 3.54, "emission_width_at_300_K_eV": 0.72}}, "ground_state": {"method": "r²SCAN", "program": "our DFT code", "energy_above_hull_meV_per_atom": 0, "magnetic_order": "none"}, "notes_on_the_results": {"notes": ["VASP then relaxed the perfect cell and five of the defect's structures in DD-RSH-CAM, on the same lattice. The perfect cell's atoms moved by up to 0.02 Å, which gained 0.32 eV, and the defect's structures were given the same moves beforehand. The valence-band top is the perfect cell's highest level, moved by r²SCAN's step from its k-point to the true top. The gap of 6.30 eV is DD-RSH-CAM's by our DFT code on r²SCAN's structure, plus the 0.03 eV by which relaxing widened it at the cell's k-point. DD-RSH-CAM's share of exact exchange falls from 100% at short range to 29% at long range, which is the inverse of the crystal's electronic permittivity, and is half way between at 0.4 Å.", "With r²SCAN, VASP also relaxed the states that are stable or nearly so in a larger supercell, of 160 atoms whose images lie 13.6 Å apart, and corrected them likewise. That changed their energies by −0.07 eV at +1, −0.01 eV at 0, 0.00 eV at −1 and +0.62 eV at −3. DD-RSH-CAM wasn't run in that cell, and its energies at those charges are given the same changes.", "As the Fermi level rises through the gap, the defect's charge goes from +1 to 0, then −1. (+1/0) lies 0.80 eV above the valence-band top and 5.50 eV below the conduction-band bottom. (0/−1) lies 4.25 eV above the valence-band top and 2.05 eV below the conduction-band bottom.", "Counting from the valence-band top, the study from r²SCAN's energies, in HSE06's gap of 4.9 eV, has (+1/0) at 0.58 eV; (0/−1) at 2.21 eV. That puts (+1/0) 4.32 eV and (0/−1) 2.68 eV below HSE06's conduction-band bottom.", "At a charge of −1, it has 4 N at 2.05 to 2.15 Å, where Zn had 4 N at 1.98 to 2.03 Å. At a charge of 0, with one unpaired electron and 92% of the atoms' spin on one Cu, it has 4 N at 1.96 to 2.06 Å, where Zn had 4 N at 1.98 to 2.03 Å. At a charge of +1, with two unpaired electrons and 83% of the atoms' spin on one Cu and two N, it has 3 N at 1.90 to 1.94 Å, where Zn had 4 N at 1.98 to 2.03 Å (of which 1 N is now 2.78 Å away), and lies 0.5 Å off the site.", "At a charge of −3 it can rearrange, but the best such structure that was found misses being stable by 0.31 eV where it comes nearest: it has 4 N at 2.03 to 2.17 Å, where Zn had 4 N at 1.98 to 2.03 Å.", "The defect's own relaxation in DD-RSH-CAM gained 0.42 eV at +1, 0.02 eV at 0, 0.03 eV at −1 and 0.44 eV at −3.", "At a charge of −1 the defect can capture a hole from the valence-band top, which frees 4.25 eV. The atoms then move, by 1.6 amu^½ Å in mass-weighted distance, and give 0.71 eV to phonons, so the emission peaks at 3.54 eV. Of that relaxation, 0.32 eV is the correction for the cell's size, mostly for the ions' polarisation beyond it. The motion and its forces are only those within the cell. By the forces that set off that motion, the phonons' mean energy is 130 meV, and so the Huang–Rhys factor is 5.5. That makes the band 0.72 eV wide at half its height in the cold, and 0.72 eV at 300 K. The two states' parabolas cross 4.4 eV up, which is the classical barrier to capture without light. Any error in DD-RSH-CAM's gap passes into these energies. Stiff modes rule the phonons' mean energy, so the Huang–Rhys factor is a lower bound. This hybrid's light wasn't checked against measurement.", "These further numbers aren't settled. A state at a charge of −2 isn't counted, since a carrier is held only weakly or loosely, and a distortion that wasn't calculated might trap it. If it is counted, then by DD-RSH-CAM's own states, at +1, 0, −1, −2 and −3, (−1/−2) lies 0.05 eV below the conduction-band bottom.", "The remaining notes are on the crystal's structure and ground state.", "Learned potentials relaxed some other structures of this formula and put them higher, and DFT didn't calculate them, so one may still be lower."]}, "run_times": {"this_property": ["Our DFT code, r²SCAN DFPT permittivity and Born charges with their ground state (16 atoms, 45 k-points, further k-points of its own for the field's response): 9 s on 16 vCPUs (AMD EPYC).", "Our DFT code, RPA@r²SCAN dielectric matrix at one q-point with its ground state (16 atoms, 3 k-points, 871 empty bands, 150 eV screening cutoff): 20 s on 16 vCPUs (AMD EPYC).", "Our DFT code, DD-RSH-CAM single point (16 atoms, 45 k-points): 41 s on 16 vCPUs (AMD EPYC).", "Our DFT code, DD-RSH-CAM's screened stand-in single point with band energies (16 atoms, 45 k-points, bands at 4 k-points): 75 s on 16 vCPUs (AMD EPYC).", "Our DFT code, r²SCAN single point (16 atoms, 45 k-points): 4 s on 4 vCPUs (AMD EPYC).", "Our DFT code, HSE06 single point with band energies (16 atoms, 45 k-points, bands at 4 k-points): 52 s on 16 vCPUs (AMD EPYC).", "Our DFT code, r²SCAN single point with band energies (16 atoms, 6×6×6 k-mesh, bands at 4 k-points): 13 s on 4 vCPUs (AMD EPYC).", "Our DFT code, r²SCAN DFPT Γ-point phonons, permittivity and Born charges with their ground state (16 atoms, 45 k-points, further k-points of its own for the field's response): 22 s on 16 vCPUs (AMD EPYC).", "pydefect, finite-size charge corrections, 38 runs: 2 to 3 s each on 4 vCPUs, summing to 93 s.", "Its runs, timed or not, include those on the perfect crystal, and the semilocal search for the defect's structures."]}}